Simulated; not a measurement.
{"formula": "K2CePaSe4", "space_group": "P2/m", "property": "plasma frequency and Fermi velocity", "method": {"name": "r²SCAN+rVV10", "program": "The DFT code and BoltzTraP2 26.3.1", "known_error": "In our tests on 28 metals, its plasma frequencies missed the measured ones by 13% in the median and were mostly too high, most of all in the magnets Fe and FeSn, at 1.7 and 2.6 times the measured."}, "notes": ["BoltzTraP2 interpolated the bands from 638 irreducible k-points. The sums over the Fermi surface are at 300 K, without spin–orbit coupling. The plasma frequency is Drude's, unscreened. All electrons are taken to have one mean free path λ, which isn't calculated. Correlations that make electrons heavier are left out.", "In reality an actinide's 5f bands are much changed by spin–orbit coupling and by correlation, which are left out, so these figures are only a rough guide wherever those bands reach the Fermi level.", "These are the figures of the magnetic order that is given, and can change much with that order.", "Where Ce's 4f states lie at the Fermi level, their correlation can make the real velocity and plasma frequency far lower.", "The remaining notes are on the crystal's structure and ground state.", "Few compounds of Pa have been made, so a missing competing phase is likelier than usual.", "r²SCAN leaves the 4f electron of trivalent Ce at the Fermi level, which can make an insulator a metal. A partly filled 4f shell has several states in r²SCAN, and a calculation can end in one that is up to 0.1 eV per atom above the lowest.", "A partly filled 5f shell has several states in r²SCAN, and a calculation can end in one that is up to 0.1 eV per atom above the lowest, with another gap and another ranking of the magnetic orders.", "r²SCAN puts the filled 5f levels of protactinium too high and the empty ones too low, which can close a gap, and then makes its magnetic order unreliable.", "r²SCAN+rVV10 can give a metal moments that are too large, or that the real one lacks, and can choose the wrong order."], "caution": "The crystal's structure or ground state is in some doubt; see the notes after the results.", "values": {"plasma_frequency_eV": 0.88, "rms_fermi_velocity_1e5_m_per_s": 1.74, "resistivity_times_mean_free_path_1e-16_ohm_m2": 117, "lowest_plasma_frequency_eV": 0.76, "highest_plasma_frequency_eV": 1.01, "resistivity_times_mean_free_path_along_best_axis_1e-16_ohm_m2": 84.8, "resistivity_times_mean_free_path_along_worst_axis_1e-16_ohm_m2": 164, "spin_polarisation_of_current_percent": 99}, "structure": {"cell": {"a": 7.476, "b": 4.283, "c": 7.983, "beta": 108.07}, "sites": [["K", "1a", 0, 0, 0], ["K", "1e", 0.5, 0.5, 0], ["Ce", "1f", 0, 0.5, 0.5], ["Pa", "1g", 0.5, 0, 0.5], ["Se", "2m", 0.2453, 0, 0.716], ["Se", "2n", 0.268, 0.5, 0.2858]], "relaxed_in": "r²SCAN+rVV10", "starting_structure": "a calculated one from the Alexandria database"}, "ground_state": {"method": "r²SCAN+rVV10", "program": "dft", "energy_above_hull_meV_per_atom": 27, "magnetic_order": "ferromagnetic", "kind_of_order_is_decided_in_this_method": false}, "notes_on_the_results": {"notes": ["The plasma frequency is 1.01 eV along b, 0.85 at 8° from the normal to the bc plane and 0.76 at 8° from c, with a root mean square of 0.88.", "The resistivity times λ is 84.8 × 10⁻¹⁶ Ω m² along b, 129 at 4° from the normal to the bc plane and 164 at 4° from c, with a harmonic mean of 117.", "The mean plasma frequency is 0.88 eV for the majority spin and 0.07 eV for the minority spin, which add in squares. In these sums the two spins have 0.29 and 0.00 states per eV and atom. With one relaxation time, the current's spin polarisation is 99%, in favour of the majority spin.", "The remaining notes are on the crystal's structure and ground state.", "The ground state's moments on protactinium are the spins alone, without the orbital moments that spin–orbit coupling brings. The real moments on protactinium, and their order, may be quite different, or they may vanish.", "The magnetic order is undecided, since the lowest states are too close to rank with confidence.", "Spin–orbit coupling takes the ground state's density of states at the Fermi level from 0.36 to 0.44 per eV per atom."]}, "run_times": {"this_property": ["r²SCAN+rVV10 single point with band energies, 5 runs (8 atoms, 400 k-points, spin-polarised): from 10 min (bands at 91 k-points) to 15 min (bands at 638 k-points) on 16 vCPUs (Intel Xeon), summing to 60 min.", "BoltzTraP2, band interpolation and Boltzmann transport, 3 runs (8 atoms, 9 bands): from 4 s (91 irreducible k-points) to 5 s (638 irreducible k-points) on 4 vCPUs (AMD EPYC), summing to 13 s.", "Together these used 16 vCPU-hours."]}}